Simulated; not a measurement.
{"formula": "ZnPaBr6", "space_group": "C2/m", "property": "refractive index and optical absorption", "method": {"name": "r²SCAN+rVV10 by independent particles, moved to HSE06's gap, without excitons, local fields, phonons or spin–orbit coupling", "program": "dft", "known_error": "We have no test on magnets, and in our tests on 54 other crystals with direct gaps over 1.2 eV, it missed the refractive index measured below the gap by 3% on average."}, "notes": ["Spin–orbit coupling, which is left out, splits a partly filled f shell, and may change the gap and this spectrum markedly.", "The onsets share the error of HSE06's gap. We have no test on such magnets, and in our tests on four magnetic dioxides of actinides HSE06 missed the measured gap by 0.3 eV on average.", "Coordinates of k are in the reciprocal axes of the conventional cell.", "The remaining notes are on the crystal's structure and ground state.", "Few compounds of Pa have been made, so a missing competing phase is likelier than usual.", "A partly filled 5f shell has several states in r²SCAN, and a calculation can end in one that is up to 0.1 eV per atom above the lowest, with another gap and another ranking of the magnetic orders.", "r²SCAN puts the filled 5f levels of protactinium too high and the empty ones too low, so the real gap may be much wider than r²SCAN's, as it was by 1.5 to 2 eV in our tests of three dioxides.", "With spin–orbit coupling a gap in r²SCAN+rVV10 is usually too narrow, so it needn't be nearer the real one than the gap without.", "r²SCAN+rVV10 can choose the wrong magnetic order, or give one to a crystal that really has none."], "caution": "Some of these results are doubtful; see the notes after them.", "structure": {"cell": {"a": 6.713, "b": 11.644, "c": 6.708, "beta": 109.05}, "sites": [["Zn", "2a", 0, 0, 0], ["Pa", "2d", 0, 0.5, 0.5], ["Br", "4i", 0.2505, 0, 0.7563], ["Br", "8j", 0.2265, 0.1614, 0.2331]], "relaxed_in": "r²SCAN+rVV10", "starting_structure": "a calculated one from the Alexandria database"}, "values": {"refractive_index_at_long_wavelengths": 1.93, "electronic_permittivity": 3.74, "refractive_index_at_589_nm": 1.98, "refractive_index_at_589_nm_by_polarisation": {"along b": 1.93, "at 52° from c": 2.0, "at 33° from a": 2.01}, "birefringence_at_long_wavelengths": 0.074, "birefringence_at_589_nm": 0.085, "abbe_number": null, "onset_of_direct_absorption_at_1_per_μm_eV": 4.4, "onset_above_band_gap_eV": 1.69, "onset_of_direct_absorption_at_10_per_μm_eV": 5.3, "direct_absorption_at_589_nm_per_μm": 0, "efficiency_of_an_ideal_solar_cell_0.5_μm_thick_by_direct_absorption_percent": 1.3}, "ground_state": {"method": "r²SCAN+rVV10", "program": "dft", "energy_above_hull_meV_per_atom": 71, "magnetic_order": "ferromagnetic", "kind_of_order_is_decided_in_this_method": false}, "notes_on_the_results": {"notes": ["Every transition is moved up by 1.75 eV, which makes the least direct gap 2.71 eV, as in HSE06. That is also its band gap.", "The transition across r²SCAN+rVV10's least direct gap, at a point near k = (0.27, 0, −0.23), is forbidden or nearly so: its Kane energy 2|p|²/m is under 0.01 eV. The first transition at that point whose mean Kane energy is 1 eV or more lies 3.00 eV higher.", "Direct absorption that is under 1 per μm, but can still matter in a thick piece, begins at the least direct gap of 2.71 eV.", "Some polarisation reaches 1 per μm at 4.25 eV, and at 4.49 eV all of them do, a spread of 0.24 eV. The first polarisation lies along b and the last at 29° from a, 90° apart.", "Up to 10 eV, the mean ε₂, smoothed by 0.1 eV, has peaks of 2.8 at 5.8 eV and 5.9 at 7.5 eV.", "The mean index rises by 0.0344 from 656 to 486 nm, for an Abbe number of 28.5, which doesn't count, since the crystal absorbs at or near those wavelengths.", "Sunlight (AM1.5G) offers 3.9 mA/cm² above the band gap of 2.71 eV, of which a film 500 nm thick on a mirror, with no reflection at its front, absorbs 0.6. With only the radiative loss of a perfect absorber with that gap, a film's efficiency would be 1.3%. That is as uncertain as the absorption near the edge.", "The shift exceeds the gap that it corrects, so the strength of the absorption near the edge is uncertain. Where that absorption is strong, the index is uncertain too, even at long wavelengths. In a magnet one shift for all transitions is crude, and those within an ion's own shell, which colour many such crystals, are missing. Local fields would lower the index and the absorption most for light polarised perpendicular to its layers. In our tests on four layered semiconductors, that index less the one within the layers was 0.2 to 0.6 too high, so a large birefringence may be half the real one, and a small one many times too small or of the wrong sign. With Pa, spin–orbit coupling could lower the edge by anything from almost nothing to about 1.2 eV, and no value from this spectrum is corrected for that. If p, d or f levels of Pa form a band edge, spin–orbit coupling mixes them, which can brighten a weak or forbidden transition, though not one that parity forbids, and can shrink the spread between polarisations. r²SCAN+rVV10 misplaces the f levels of Pa, so the transitions from or to them are unreliable.", "The remaining notes are on the crystal's structure and ground state.", "The ground state's moments on protactinium are the spins alone, without the orbital moments that spin–orbit coupling brings. The real moments on protactinium, and their order, may be quite different, or they may vanish.", "The magnetic order is undecided, since the lowest states are too close to rank with confidence.", "The gap depends on the order: in r²SCAN+rVV10 and on the same k-points, another state, with opposed spins and no net moment, has a gap that is 0.10 eV wider."]}, "run_times": {"this_property": ["HSE06 single point with band energies, 2 runs (8 atoms, 3×3×3 k-mesh, bands at 6 k-points, spin-polarised): 82 to 88 s each on 16 vCPUs (AMD EPYC).", "PBEsol+U single point, 3 runs (8 atoms, 12 k-points, spin-polarised): 3 to 14 s each on 4 vCPUs (AMD EPYC), summing to 26 s.", "PBEsol+U search for the lowest filling of the orbitals (8 atoms, 12 k-points, spin-polarised, light settings): 11 s on 4 vCPUs (AMD EPYC).", "r²SCAN+rVV10 single point with independent-particle optics, 2 runs (8 atoms, 192 k-points, spin-polarised): 26 s (1 k-point for the optics, 26 empty bands) and 1.8 min (56 empty bands, k·p interpolation between the k-points) on 16 vCPUs (AMD EPYC).", "Together these used 84 vCPU-minutes."]}}